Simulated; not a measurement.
{"material": "amorphous SiO₂/largely crystalline HfO₂ with an oxide layer of 50% Mg and 50% Ti", "family": "dipole layers between amorphous silica and largely crystalline hafnia", "design": {"dopant": "Mg", "codopant": "Ti", "share": 50}, "added_cations_1e14_per_cm2": {"Mg": 3.63, "Ti": 3.63}, "method": "Learned potentials made this structure. NEP89 quenched the two films, and PET-MAD relaxed them, and then, with every mass set to 25 u, melted the middle of the stack at 5000 K, held it at 3200 K for 4.5 ps, cooled it to 1400 K in 9 ps and then to 100 K, and relaxed it. r²SCAN at 500 eV (PAW, Γ point, dipole correction) then relaxed it for up to 12 steps, towards 0.12 eV/Å. Atoms tagged 0 stayed where the potentials put them, and those tagged 2 moved as one body. The undoped stacks' and crystalline oxides' values were calculated beforehand in the DFT code, with the same PAW files. A threshold shift is the vacuum step of a blank, which is the same stack with a layer of HfO₂, less this stack's.", "check_against_measurements": "This method missed its check: for six elements, differences between mean shifts were 0.32 V off, where 0.25 was allowed and predicting no change gives 0.44. That supports a large change's direction, and not its size. The other quantities are unchecked. Measured with Ti alone, in other stacks: about +0.25 V for 1 nm of its oxide (Maeng et al., Applied Physics Letters 96, 082905, 2010).", "limits": "There is no silicon channel, gate metal or fixed charge, and the layer was put at the interface by hand. The potentials have no explicit long-range electrostatics. PET-MAD's energies favour large dipoles more than r²SCAN's do, so it probably exaggerates differences between layers. The slab's free faces can set its gap. The melt's height is fixed by an assumed volume for each oxide, which the added thickness mostly repeats.", "note": "This is one small glass. Its step scatters from glass to glass by 0.6 to 1.2 V, depending on the layer, so only the mean of many is a prediction. A state's shares are as the DFT code divides it among the atoms, and another division would give other shares.", "zero_of_the_shifts": "The blank only adds HfO₂ to HfO₂, which should shift nothing, yet its vacuum step lies 0.26 ± 0.05 V from that of the stack with no layer, for an unknown cause. So the zero of these shifts is unsure by about that much, and those from the blank were mostly more negative than the measured ones. This layer's mean shift is negative from the blank and positive from the stack with no layer, so the calculation doesn't show which way it moves a threshold.", "threshold_shift_of_all_cells_V": {"mean": -0.203, "standard_error": 0.084, "cells": 128, "mean_from_the_stack_with_no_layer": 0.062}, "r2SCAN": {"vacuum_step_hafnia_less_silica_eV": -1.441, "slab_gap_eV": 3.475, "highest_filled_state_shares": {"O": 0.96, "Si": 0.0, "Hf": 0.03, "Mg": 0.01, "Ti": 0.0}, "lowest_empty_state_shares": {"O": 0.19, "Si": 0.0, "Hf": 0.02, "Mg": 0.01, "Ti": 0.77}, "threshold_shift_V": -0.176, "largest_force_left_eV_per_angstrom": 0.117, "dopants": {"Mg": {"effective_coordination_number": 4.03, "oxygen_bond_angstrom": 1.976, "share_of_its_oxygens_on_Si": 0.25, "share_of_its_oxygens_on_Hf": 0.69}, "Ti": {"effective_coordination_number": 4.25, "oxygen_bond_angstrom": 1.861, "share_of_its_oxygens_on_Si": 0.38, "share_of_its_oxygens_on_Hf": 0.5}}, "Si_O_Si_bridges": 44, "oxygens_on_one_Si": 8, "O_O_bonds": 0}, "structure_from_the_learned_potentials": {"cell_angstrom": [10.5, 10.5, 28.0], "elements": "O O O O Si O Si O O O O O Si O O Si Si Si O Si Si O O O Si O Si O O Si O O O Si O O O O O Si Si O O Si O O O O O Si Si O O O O O O Si Si O Si O O O Si Si O O Si O O Si O O Hf Hf O O O O O O O O O Hf Hf O Hf O Hf Hf Hf Hf O O Hf O Hf O O O O O O O O Hf Hf O Hf Hf Hf O O O Hf O O O O O O Hf O Hf O O O O O O Hf Hf O O O Hf O O O O Hf Hf Mg Ti Mg O O O O O Mg O Ti Ti Ti O O O O Mg O O", "tags": "10110000110111101011100100001110110111110001000101110100000011100101001011211212112221121211122221221211121222221122222121121111121221211112221211111111111111111111", "positions_angstrom": [[5.341, 9.801, 11.732], [8.443, 6.073, 7.577], [8.025, 4.139, 13.615], [2.901, 9.8, 11.301], [9.724, 2.888, 8.058], [2.887, 0.908, 7.762], [4.263, 3.494, 6.73], [10.034, 6.24, 5.567], [0.77, 9.345, 9.841], [0.959, 0.568, 11.961], [4.219, 4.968, 6.063], [9.635, 6.528, 10.195], [3.536, 1.772, 8.988], [5.379, 6.098, 16.996], [1.126, 6.295, 12.011], [7.697, 0.242, 5.588], [2.513, 0.888, 11.544], [8.454, 5.959, 5.943], [9.155, 0.029, 10.972], [2.694, 6.052, 11.919], [6.401, 5.041, 10.798], [3.634, 6.554, 7.925], [2.22, 6.694, 5.761], [9.119, 2.4, 12.071], [1.938, 1.7, 6.676], [7.77, 4.581, 5.353], [6.352, 8.117, 5.847], [4.83, 7.526, 5.703], [7.757, 4.724, 9.924], [5.956, 0.282, 10.492], [5.906, 2.204, 14.088], [3.028, 2.708, 5.974], [8.91, 8.779, 8.696], [8.933, 5.502, 9.08], [8.655, 2.882, 6.871], [9.134, 2.033, 9.342], [5.566, 3.858, 11.571], [5.509, 5.703, 9.607], [2.453, 1.809, 10.193], [8.624, 1.544, 10.809], [7.491, 9.409, 8.231], [9.236, 10.458, 5.144], [0.541, 7.594, 7.662], [0.097, 9.884, 11.241], [6.641, 9.567, 5.115], [3.904, 3.24, 8.323], [10.012, 4.357, 8.693], [6.7, 9.735, 9.562], [6.643, 8.289, 7.43], [4.153, 6.519, 9.422], [9.185, 3.018, 13.569], [4.369, 8.059, 9.919], [7.672, 0.173, 7.222], [10.348, 8.511, 12.03], [0.144, 10.117, 7.429], [0.609, 8.67, 5.26], [5.844, 3.1, 6.559], [0.024, 8.908, 8.51], [0.727, 7.261, 6.061], [7.322, 1.73, 5.036], [10.169, 6.933, 11.709], [3.139, 4.914, 12.978], [3.038, 5.819, 10.371], [1.306, 0.767, 5.504], [0.179, 10.134, 5.799], [4.095, 8.753, 11.334], [0.671, 2.4, 7.477], [6.81, 3.186, 16.885], [3.73, 6.478, 6.328], [7.495, 7.1, 5.301], [4.811, 1.001, 9.62], [7.357, 3.101, 5.942], [7.299, 5.21, 18.593], [10.292, 1.94, 19.379], [7.452, 7.194, 22.536], [0.739, 3.711, 18.832], [10.438, 0.277, 17.22], [8.6, 1.944, 22.964], [5.53, 4.931, 14.179], [8.926, 3.696, 21.151], [7.666, 0.138, 17.759], [2.75, 7.627, 17.892], [3.349, 5.441, 22.962], [0.952, 3.692, 20.958], [0.913, 8.944, 22.917], [1.121, 0.45, 18.826], [6.889, 1.56, 15.69], [8.601, 8.942, 22.964], [5.734, 3.803, 18.628], [6.2, 3.696, 20.952], [3.648, 9.015, 16.535], [3.277, 1.838, 16.633], [1.052, 7.089, 18.845], [7.452, 3.694, 22.538], [3.355, 8.948, 22.961], [6.159, 8.946, 22.906], [4.791, 8.946, 21.431], [10.161, 5.532, 19.329], [10.043, 8.945, 21.442], [3.354, 1.945, 22.96], [0.09, 9.022, 19.222], [3.671, 3.694, 21.143], [6.346, 10.267, 14.694], [6.427, 7.441, 14.194], [3.425, 0.026, 15.268], [3.676, 7.195, 21.151], [8.801, 1.995, 14.862], [4.791, 1.946, 21.431], [7.455, 0.193, 22.538], [0.91, 1.946, 22.919], [10.043, 1.945, 21.443], [2.205, 3.693, 22.541], [5.891, 0.132, 18.616], [5.635, 8.78, 16.917], [8.924, 7.198, 21.146], [6.154, 5.445, 22.908], [2.205, 7.194, 22.542], [6.202, 7.193, 20.95], [0.954, 7.197, 20.957], [4.139, 3.721, 17.299], [3.674, 0.197, 21.144], [1.477, 2.341, 15.768], [5.242, 1.034, 16.889], [2.209, 0.194, 22.543], [5.146, 8.883, 19.331], [6.063, 7.077, 18.677], [2.036, 5.274, 18.505], [5.236, 1.936, 19.321], [4.815, 5.493, 19.355], [0.907, 5.449, 22.91], [0.185, 3.572, 13.793], [8.597, 5.447, 22.961], [4.788, 5.444, 21.433], [3.361, 5.745, 17.008], [6.159, 1.947, 22.905], [3.544, 7.326, 15.474], [8.044, 5.821, 15.683], [8.911, 5.684, 17.465], [7.901, 7.701, 18.233], [8.927, 0.194, 21.152], [0.953, 0.193, 20.962], [6.202, 0.194, 20.951], [9.183, 9.159, 17.535], [10.039, 5.448, 21.437], [10.15, 2.073, 16.327], [1.879, 3.728, 14.58], [6.381, 4.817, 15.912], [6.999, 1.402, 10.978], [9.217, 6.461, 12.915], [2.015, 5.09, 15.676], [3.568, 1.559, 12.537], [3.674, 7.456, 12.342], [4.595, 6.669, 13.986], [8.58, 8.916, 15.675], [6.836, 8.698, 15.402], [7.666, 5.93, 13.599], [4.826, 3.524, 13.28], [6.75, 6.105, 11.964], [10.29, 7.258, 17.298], [9.931, 3.878, 17.293], [2.848, 10.442, 17.842], [4.664, 0.533, 13.804], [3.602, 2.972, 14.742], [2.086, 2.267, 18.328]]}, "structure_after_r2SCAN": {"cell_angstrom": [10.5, 10.5, 28.0], "elements": "O O O O Si O Si O O O O O Si O O Si Si Si O Si Si O O O Si O Si O O Si O O O Si O O O O O Si Si O O Si O O O O O Si Si O O O O O O Si Si O Si O O O Si Si O O Si O O Si O O Hf Hf O O O O O O O O O Hf Hf O Hf O Hf Hf Hf Hf O O Hf O Hf O O O O O O O O Hf Hf O Hf Hf Hf O O O Hf O O O O O O Hf O Hf O O O O O O Hf Hf O O O Hf O O O O Hf Hf Mg Ti Mg O O O O O Mg O Ti Ti Ti O O O O Mg O O", "tags": "10110000110111101011100100001110110111110001000101110100000011100101001011211212112221121211122221221211121222221122222121121111121221211112221211111111111111111111", "positions_angstrom": [[5.336, 9.888, 11.704], [8.443, 6.073, 7.577], [7.977, 4.302, 13.459], [2.894, 9.894, 11.255], [9.724, 2.888, 8.058], [2.887, 0.908, 7.762], [4.263, 3.494, 6.73], [10.034, 6.24, 5.567], [0.754, 9.387, 9.838], [0.952, 0.636, 11.956], [4.219, 4.968, 6.063], [9.673, 6.591, 10.131], [3.518, 1.788, 8.979], [5.429, 6.4, 16.766], [1.18, 6.444, 11.882], [7.697, 0.242, 5.588], [2.495, 0.976, 11.522], [8.454, 5.959, 5.943], [9.139, 0.104, 10.987], [2.735, 6.169, 11.848], [6.432, 5.179, 10.718], [3.634, 6.554, 7.925], [2.22, 6.694, 5.761], [9.152, 2.544, 11.967], [1.938, 1.7, 6.676], [7.77, 4.581, 5.353], [6.352, 8.117, 5.847], [4.83, 7.526, 5.703], [7.796, 4.764, 9.924], [5.967, 0.345, 10.46], [5.928, 2.418, 14.0], [3.028, 2.708, 5.974], [8.908, 8.785, 8.698], [8.961, 5.526, 9.065], [8.655, 2.882, 6.871], [9.112, 2.029, 9.306], [5.559, 4.03, 11.474], [5.613, 5.855, 9.485], [2.409, 1.858, 10.149], [8.611, 1.612, 10.787], [7.491, 9.409, 8.231], [9.236, 10.458, 5.144], [0.541, 7.594, 7.662], [0.083, 9.96, 11.232], [6.641, 9.567, 5.115], [3.904, 3.24, 8.323], [10.012, 4.357, 8.693], [6.713, 9.778, 9.558], [6.643, 8.289, 7.43], [4.222, 6.614, 9.382], [9.185, 3.235, 13.43], [4.36, 8.172, 9.849], [7.672, 0.173, 7.222], [10.322, 8.594, 12.021], [0.144, 10.117, 7.429], [0.609, 8.67, 5.26], [5.844, 3.1, 6.559], [0.024, 8.908, 8.51], [0.727, 7.261, 6.061], [7.322, 1.73, 5.036], [10.198, 7.024, 11.637], [3.122, 5.022, 12.907], [3.16, 5.872, 10.345], [1.306, 0.767, 5.504], [0.179, 10.134, 5.799], [4.091, 8.862, 11.266], [0.671, 2.4, 7.477], [6.878, 3.418, 16.754], [3.73, 6.478, 6.328], [7.495, 7.1, 5.301], [4.802, 1.031, 9.599], [7.357, 3.101, 5.942], [7.351, 5.542, 18.368], [10.328, 2.262, 19.153], [7.511, 7.517, 22.306], [0.787, 4.024, 18.607], [10.467, 0.58, 17.002], [8.659, 2.268, 22.734], [5.568, 5.176, 14.05], [8.985, 4.019, 20.921], [7.69, 0.448, 17.388], [2.808, 7.912, 17.728], [3.408, 5.764, 22.732], [1.011, 4.015, 20.728], [0.972, 9.267, 22.687], [1.146, 0.758, 18.598], [6.97, 1.757, 15.59], [8.66, 9.266, 22.734], [5.803, 4.1, 18.451], [6.259, 4.02, 20.722], [3.695, 9.279, 16.355], [3.321, 2.106, 16.417], [1.101, 7.402, 18.63], [7.511, 4.018, 22.308], [3.414, 9.271, 22.731], [6.218, 9.269, 22.676], [4.85, 9.27, 21.201], [10.195, 5.847, 19.099], [10.102, 9.268, 21.212], [3.413, 2.268, 22.73], [0.135, 9.328, 18.992], [3.73, 4.018, 20.913], [6.455, 10.503, 14.514], [6.473, 7.696, 14.003], [3.507, 0.252, 15.067], [3.735, 7.518, 20.921], [8.839, 2.214, 14.713], [4.85, 2.27, 21.201], [7.514, 0.516, 22.308], [0.969, 2.269, 22.689], [10.102, 2.269, 21.213], [2.264, 4.016, 22.311], [5.964, 0.437, 18.407], [5.685, 9.036, 16.712], [8.983, 7.521, 20.916], [6.214, 5.768, 22.678], [2.264, 7.518, 22.312], [6.261, 7.516, 20.72], [1.013, 7.52, 20.727], [4.223, 4.014, 17.111], [3.734, 0.52, 20.914], [1.526, 2.532, 15.506], [5.258, 1.282, 16.706], [2.268, 0.517, 22.313], [5.189, 9.211, 19.104], [6.114, 7.402, 18.426], [2.09, 5.578, 18.354], [5.288, 2.232, 19.106], [4.865, 5.811, 19.12], [0.966, 5.772, 22.68], [0.159, 3.852, 13.668], [8.656, 5.77, 22.731], [4.847, 5.767, 21.203], [3.411, 6.008, 16.851], [6.218, 2.27, 22.675], [3.549, 7.578, 15.315], [8.046, 6.062, 15.496], [8.97, 5.977, 17.25], [7.949, 8.045, 17.988], [8.986, 0.518, 20.922], [1.012, 0.517, 20.732], [6.261, 0.517, 20.721], [9.272, 9.426, 17.251], [10.098, 5.771, 21.207], [10.215, 2.372, 16.116], [1.897, 3.986, 14.395], [6.406, 5.034, 15.776], [6.988, 1.475, 10.965], [9.264, 6.504, 12.825], [2.045, 5.288, 15.562], [3.567, 1.684, 12.457], [3.686, 7.567, 12.266], [4.671, 6.917, 13.903], [8.686, 9.125, 15.415], [6.918, 8.932, 15.214], [7.658, 6.111, 13.466], [4.867, 3.721, 13.204], [6.753, 6.303, 11.832], [10.355, 7.549, 17.064], [9.998, 4.189, 17.058], [2.852, 10.728, 17.62], [4.775, 0.706, 13.632], [3.642, 3.217, 14.619], [2.1, 2.576, 18.067]]}, "run_times": ["melt and quench of 2 cells with the learned potential PET-MAD, 64 runs (164 atoms): 3,174 to 5,339 s each on 4 vCPUs (AMD EPYC, Intel Xeon).", "r²SCAN relaxation, 128 runs (164 atoms): 105 to 850 s each on 16 vCPUs (AMD EPYC, Intel Xeon).", "HSE06 single point, 4 runs (164 atoms): 424 to 1,184 s each on 16 vCPUs (AMD EPYC, Intel Xeon)."]}